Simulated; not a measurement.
{"formula": "Cu2HgSiS4", "space_group": "Pmn2_1", "property": "point defect", "of": {"defect": "interstitial H"}, "method": {"name": "HSE06 supercell at one k-point, with the atoms held where r²SCAN left them after a search in PBEsol, and corrected for its size", "program": "VASP 6.6.1, with our DFT code for the band gap and the permittivities, and pydefect 0.10.1 for the correction", "known_error": "Hydrogen's levels were 0.09 eV from measured ones on average in eight semiconductors."}, "notes": ["Charges from +1 to −1 were calculated, in a supercell of 64 atoms whose images lie 11.8 Å apart. There, at one mean-value k-point, away from Γ, VASP relaxed twelve defect structures with PBEsol, and then, with r²SCAN, the best at each charge that the defect held. A relaxation stops, often at its first step in the second functional, once it is predicted to gain under 4 meV more in the first or 8 meV in the second, and that gain is counted. One that runs out of steps may have up to 50 meV left. The size correction (after Kumagai and Oba) uses a static permittivity of 10.2 to 15.0 by axis.", "VASP then ran HSE06 on three of the defect's structures and on the perfect cell, with the atoms held. Those are the states that were stable in r²SCAN or might become so, and the hybrid hasn't tested any other charge. The valence-band top is the perfect cell's highest level, moved by r²SCAN's step from its k-point to the true top, and the gap of 1.6 eV is HSE06's by our DFT code. These values leave out spin–orbit coupling, which hardly changes the ground state's gap.", "Only its likeliest places were calculated, so a lower one may have been missed. Only the nearest neighbours are listed, so longer bonds may be left out.", "The remaining notes are on the crystal's structure and ground state.", "r²SCAN puts Cu's and Ag's filled d levels too high, so such a compound's gap is typically 0.6 to 1.1 eV too narrow, and can close."], "values": {"host_band_gap_eV": 1.64, "stable_charges": [1, -1], "transition_levels": [{"charges": "+1/-1", "above_valence_band_eV": 1.23, "below_conduction_band_eV": 0.41}]}, "structure": {"cell": {"a": 7.609, "b": 6.447, "c": 6.266}, "sites": [["Cu", "4b", 0.2489, 0.1734, 0], ["Hg", "2a", 0, 0.3478, 0.4948], ["Si", "2a", 0, 0.6813, 0.0055], ["S", "2a", 0, 0.3576, 0.0893], ["S", "2a", 0, 0.7116, 0.6647], ["S", "4b", 0.2228, 0.8407, 0.1362]], "relaxed_in": "r²SCAN", "starting_structure": "a calculated one from the Materials Project"}, "ground_state": {"method": "r²SCAN", "program": "our DFT code", "energy_above_hull_meV_per_atom": 0, "magnetic_order": "none"}, "notes_on_the_results": {"notes": ["As the Fermi level rises through the gap, the defect's charge goes from +1 to −1. (+1/−1) lies 1.23 eV above the valence-band top and 0.41 eV below the conduction-band bottom. It takes more than one electron at once (negative U), and there the charge 0 lies 0.36 eV higher.", "Counting from the valence-band top, the study from r²SCAN's energies, in the same gap, has (+1/−1) at 1.20 eV.", "At a charge of +1, it has 1 S at 1.36 Å, and one Hg atom has moved 0.9 Å away from it. At a charge of −1, it has 1 Si at 1.47 Å."]}, "run_times": {"this_property": ["Our DFT code, r²SCAN single point (16 atoms, 36 k-points): 13 s on 4 vCPUs (AMD EPYC).", "Our DFT code, HSE06 single point with band energies (16 atoms, 54 k-points, bands at 2 k-points): 2.4 min on 16 vCPUs (AMD EPYC).", "Our DFT code, r²SCAN single point with band energies (16 atoms, 64 k-points, bands at 4 k-points): 13 s on 4 vCPUs (AMD EPYC).", "Our DFT code, r²SCAN DFPT Γ-point phonons, permittivity and Born charges with their ground state (16 atoms, 120 k-points, 504-point k-mesh for the density and further k-points of its own for the field's response): 3.1 min on 16 vCPUs (AMD EPYC).", "pydefect, finite-size charge corrections, 14 runs: 2 to 3 s each on 4 vCPUs, summing to 29 s.", "Its runs, timed or not, include those on the perfect crystal, and the semilocal search for the defect's structures."]}}